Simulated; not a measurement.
{"formula": "Mg5Se4S", "space_group": "Immm", "property": "shifts of the vibrations at Γ with pressure", "method": {"name": "harmonic modes at Γ, from force constants by perturbation theory in r²SCAN, in cells with 2% less and more volume, with the shape and atoms relaxed", "program": "The DFT code, with our own scripts for the modes and their slopes", "known_error": "In our tests on 14 insulators without moments, half of 62 measured slopes, all under 10 cm⁻¹ per GPa, were met within 0.4, and nine in ten within 1.1."}, "notes": ["A Grüneisen parameter is −d ln ν/d ln V, and a slope is that times the frequency over the bulk modulus, both at zero pressure and 0 K.", "In our tests, two codes' Grüneisen parameters differed by up to 0.15 for lines above 170 cm⁻¹, and mostly by up to 0.4 for those from 90 to 150, and none under 90 was compared. For a line near 90 cm⁻¹ that pressure softens fast, they were −5.9 and −4.4.", "Polar modes are taken at their transverse frequencies.", "The remaining notes are on the crystal's structure and ground state.", "The gap in r²SCAN is typically 20 to 30% too narrow, by our tests."], "structure": {"cell": {"a": 3.83, "b": 5.422, "c": 19.167}, "sites": [["Mg", "2a", 0, 0, 0], ["Mg", "4i", 0, 0, 0.2016], ["Mg", "4i", 0, 0, 0.4055], ["Se", "4j", 0.5, 0, 0.0991], ["Se", "4j", 0.5, 0, 0.302], ["S", "2d", 0.5, 0, 0.5]], "relaxed_in": "r²SCAN", "starting_structure": "a calculated one from the Alexandria database"}, "values": {"highest_mode_slope_cm-1_per_GPa": 4.8, "highest_mode_gruneisen_parameter": 1.03, "least_gruneisen_parameter_of_modes_from_50_cm-1": 0.1, "modes": [{"frequency_cm-1": 95, "symmetry": "B2g", "allowed_in": "Raman", "gruneisen_parameter": 2.0, "slope_cm-1_per_GPa": 2.7, "kinetic_energy_and_motion": "Se 87%"}, {"frequency_cm-1": 97, "symmetry": "B3u", "allowed_in": "infrared", "gruneisen_parameter": 2.5, "slope_cm-1_per_GPa": 3.5, "kinetic_energy_and_motion": "Se 88%"}, {"frequency_cm-1": 101, "symmetry": "B3g", "allowed_in": "Raman", "gruneisen_parameter": 0.2, "slope_cm-1_per_GPa": 0.4, "kinetic_energy_and_motion": "Se 78%, Mg 22%"}, {"frequency_cm-1": 102, "symmetry": "B2g", "allowed_in": "Raman", "gruneisen_parameter": 1.4, "slope_cm-1_per_GPa": 2.1, "kinetic_energy_and_motion": "Se 86%"}, {"frequency_cm-1": 106, "symmetry": "B2u", "allowed_in": "infrared", "gruneisen_parameter": 0.5, "slope_cm-1_per_GPa": 0.8, "kinetic_energy_and_motion": "Se 55%, Mg 39%"}, {"frequency_cm-1": 126, "symmetry": "B3u", "allowed_in": "infrared", "gruneisen_parameter": 1.6, "slope_cm-1_per_GPa": 2.9, "kinetic_energy_and_motion": "Mg 54%, S 32%"}, {"frequency_cm-1": 127, "symmetry": "B2u", "allowed_in": "infrared", "gruneisen_parameter": 3.5, "slope_cm-1_per_GPa": 6.4, "kinetic_energy_and_motion": "Mg 79%, Se 21%; stretches Mg–S"}, {"frequency_cm-1": 132, "symmetry": "B3g", "allowed_in": "Raman", "gruneisen_parameter": 0.1, "slope_cm-1_per_GPa": 0.1, "kinetic_energy_and_motion": "Se 68%, Mg 32%"}, {"frequency_cm-1": 133, "symmetry": "Ag", "allowed_in": "Raman", "gruneisen_parameter": 0.6, "slope_cm-1_per_GPa": 1.2, "kinetic_energy_and_motion": "Se 82%, Mg 18%"}, {"frequency_cm-1": 138, "symmetry": "B1u", "allowed_in": "infrared", "gruneisen_parameter": 1.0, "slope_cm-1_per_GPa": 1.9, "kinetic_energy_and_motion": "Se 81%, Mg 18%"}, {"frequency_cm-1": 154, "symmetry": "Ag", "allowed_in": "Raman", "gruneisen_parameter": 1.4, "slope_cm-1_per_GPa": 3.2, "kinetic_energy_and_motion": "Se 91%"}, {"frequency_cm-1": 169, "symmetry": "B2g", "allowed_in": "Raman", "gruneisen_parameter": 2.8, "slope_cm-1_per_GPa": 7.0, "kinetic_energy_and_motion": "Mg 94%"}, {"frequency_cm-1": 169, "symmetry": "B1u", "allowed_in": "infrared", "gruneisen_parameter": 2.3, "slope_cm-1_per_GPa": 5.6, "kinetic_energy_and_motion": "Mg 57%, Se 32%"}, {"frequency_cm-1": 183, "symmetry": "B3u", "allowed_in": "infrared", "gruneisen_parameter": 2.73, "slope_cm-1_per_GPa": 7.3, "kinetic_energy_and_motion": "Mg 86%; stretches Mg–Se"}, {"frequency_cm-1": 192, "symmetry": "B2g", "allowed_in": "Raman", "gruneisen_parameter": 2.86, "slope_cm-1_per_GPa": 8.0, "kinetic_energy_and_motion": "Mg 78%, Se 22%; stretches Mg–Se"}, {"frequency_cm-1": 198, "symmetry": "B2u", "allowed_in": "infrared", "gruneisen_parameter": 1.73, "slope_cm-1_per_GPa": 5.0, "kinetic_energy_and_motion": "S 73%, Mg 26%; stretches Mg–S"}, {"frequency_cm-1": 205, "symmetry": "B2u", "allowed_in": "infrared", "gruneisen_parameter": 2.9, "slope_cm-1_per_GPa": 8.7, "kinetic_energy_and_motion": "Mg 71%, Se 25%; stretches Mg–Se"}, {"frequency_cm-1": 205, "symmetry": "B1u", "allowed_in": "infrared", "gruneisen_parameter": 2.3, "slope_cm-1_per_GPa": 6.9, "kinetic_energy_and_motion": "Mg 68%, S 26%; stretches Mg–Se"}, {"frequency_cm-1": 206, "symmetry": "B3u", "allowed_in": "infrared", "gruneisen_parameter": 3.16, "slope_cm-1_per_GPa": 9.5, "kinetic_energy_and_motion": "S 57%, Mg 41%; stretches Mg–S"}, {"frequency_cm-1": 214, "symmetry": "B3g", "allowed_in": "Raman", "gruneisen_parameter": 2.79, "slope_cm-1_per_GPa": 8.7, "kinetic_energy_and_motion": "Mg 78%, Se 22%; stretches Mg–Se"}, {"frequency_cm-1": 216, "symmetry": "B3u", "allowed_in": "infrared", "gruneisen_parameter": 2.33, "slope_cm-1_per_GPa": 7.3, "kinetic_energy_and_motion": "Mg 86%; stretches Mg–Se"}, {"frequency_cm-1": 222, "symmetry": "Ag", "allowed_in": "Raman", "gruneisen_parameter": 2.3, "slope_cm-1_per_GPa": 7.5, "kinetic_energy_and_motion": "Mg 82%, Se 18%; stretches Mg–Se"}, {"frequency_cm-1": 227, "symmetry": "B2u", "allowed_in": "infrared", "gruneisen_parameter": 2.73, "slope_cm-1_per_GPa": 9.0, "kinetic_energy_and_motion": "Mg 59%, Se 31%; stretches Mg–Se"}, {"frequency_cm-1": 229, "symmetry": "B3g", "allowed_in": "Raman", "gruneisen_parameter": 2.71, "slope_cm-1_per_GPa": 9.1, "kinetic_energy_and_motion": "Mg 68%, Se 32%; stretches Mg–Se"}, {"frequency_cm-1": 242, "symmetry": "B1u", "allowed_in": "infrared", "gruneisen_parameter": 2.18, "slope_cm-1_per_GPa": 7.7, "kinetic_energy_and_motion": "Mg 55%, S 36%"}, {"frequency_cm-1": 294, "symmetry": "Ag", "allowed_in": "Raman", "gruneisen_parameter": 1.08, "slope_cm-1_per_GPa": 4.6, "kinetic_energy_and_motion": "Mg 92%; stretches Mg–Se"}, {"frequency_cm-1": 319, "symmetry": "B1u", "allowed_in": "infrared", "gruneisen_parameter": 1.03, "slope_cm-1_per_GPa": 4.8, "kinetic_energy_and_motion": "Mg 75%, S 19%; stretches Mg–Se"}], "bulk_modulus_GPa": 69, "percent_change_of_axes_for_1_percent_of_volume": {"a": 0.33, "b": 0.33, "c": 0.33}}, "ground_state": {"method": "r²SCAN", "program": "dft", "energy_above_hull_meV_per_atom": 17, "magnetic_order": "none"}, "notes_on_the_results": {"notes": ["A separate calculation of its harmonic spectrum, by frozen waves, found no imaginary mode at its own wavevectors."]}, "run_times": {"this_property": ["r²SCAN relaxation in a fixed cell, 6 runs (10 atoms, 240 k-points): from 6 s (2 steps) to 10 s (3 steps) on 16 vCPUs (AMD EPYC), summing to 44 s.", "r²SCAN DFPT Γ-point phonons with their ground state, 3 runs (10 atoms, 80 k-points): 21 to 25 s each on 16 vCPUs (AMD EPYC), summing to 69 s.", "Together these used 30 vCPU-minutes."]}}